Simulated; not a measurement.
{"formula": "Y3FeO6", "space_group": "Cmc2_1", "property": "lattice thermal conductivity", "of": {"temperature_K": 300}, "method": {"name": "the phonons' Boltzmann equation with three-phonon, four-phonon and isotope scattering but none by spins, and wave-like tunnelling between branches, on forces from r²SCAN+U", "program": "The DFT code, phono3py 4.13 and FourPhonon 1.3, with our own scripts for the force constants", "known_error": "In our test of r²SCAN near 300 K on 44 crystals that are bonded in three dimensions, it lay typically 13% above single crystals' measured values and 50% above polycrystals', and one in ten was off by a factor of 2. None of those was a metal or a magnet, or held hydrogen."}, "notes": ["The crystal is taken as perfectly ordered, and any mixing of its elements on one kind of site, as in a solid solution, would usually lower the conductivity, and greatly if their masses differ widely.", "The conductivity is a mean over directions, for the perfect lattice as it is at 0 K, whether or not that survives to this temperature.", "The force constants were fitted to the forces in 70 randomly displaced supercells, with Born charges found by perturbation theory with PBEsol+U, on the crystal as relaxed in that, with a U of 3.5 eV on Fe.", "The forces are those of the ferromagnetic state that was calculated, at 0 K. Heat that the spins carry is left out, and so is their scattering of phonons. That scattering would lower the lattice's part, above all where the spins are disordered. In our test at 300 K, MnF₂, MnO and MnTe, and NiO and Fe₂O₃ with a U, came out at 0.7 to 1.4 times their measured conductivities, but Cr₂O₃ at 3.4 times.", "The strongest bonds set the cubic forces' share, which says little of a loosely held atom.", "The carriers' medians are weighted by the heat that each mode carries, and that of the free path needn't be the product of the other two. These medians follow whichever modes still carry the heat, so more scattering can raise them.", "Branches are counted from the lowest at each wavevector.", "The phonons' mesh has 270 wavevectors, and a listed mode's share of the heat is that of all its equivalent wavevectors together. The modes nearest Γ also stand for the longer waves that the mesh misses, so their shares, and those of the lowest frequencies, depend on the mesh.", "Tunnelling between branches is in the conductivity, and is left out of the shares of the heat and of the medians.", "An element's sites are numbered in the order in which the structure lists them.", "The heat capacity and the diffusivity too are the vibrations' alone.", "Wavevectors q are in the reciprocal axes of the conventional cell. After ≡ comes the shortest equivalent one.", "The remaining notes are on the crystal's structure and ground state.", "In our tests on oxides, the gap in r²SCAN with a U missed measured ones by 0.5 eV on average, and was about as often too wide as too narrow.", "r²SCAN+U can choose the wrong magnetic order, or give one to a crystal that really has none."], "values": {"conductivity_W_per_m_K": 5.3, "conductivity_by_axis_W_per_m_K": {"a": 4.9, "b": 4.0, "c": 7.1}, "isotopically_pure_conductivity_W_per_m_K": 5.3, "conductivity_in_100_nm_grains_W_per_m_K": 3.6, "conductivity_by_axis_within_one_100_nm_grain_W_per_m_K": {"a": 3.3, "b": 2.8, "c": 4.6}, "frequency_below_which_heat_is_carried_in_100_nm_grains_cm-1": {"50%": 78, "90%": 227}, "percent_of_heat_by_the_lowest_three_branches_in_100_nm_grains": 65, "lattice_thermal_diffusivity_mm2_per_s": 2.2, "isochoric_heat_capacity_MJ_per_m3_K": 2.47, "heat_carriers": {"median_free_path_nm": 50, "median_speed_km_per_s": 3.3, "median_lifetime_ps": 11, "percent_of_heat_capacity_that_carries_half_the_heat": 0.53}, "frequency_below_which_heat_is_carried_cm-1": {"50%": 67, "90%": 169}, "percent_of_heat_by_frequency_cm-1": {"0 to 50": 26, "50 to 100": 48, "100 to 150": 13, "150 to 200": 5, "200 to 250": 2, "250 to 300": 1, "over 300": 4}, "percent_of_heat_by_branch": {"1": 17, "2": 34, "3": 24, "4": 6, "5": 2, "6": 1, "7 to 60": 16}, "modes_that_carry_the_most_heat": [{"branch": 3, "at": "q = (0, 0, 1/9)", "equivalent_wavevectors": 2, "frequency_cm-1": 53, "speed_km_per_s": 7.6, "lifetime_ps": 33, "percent_of_heat": 6.3}, {"branch": 2, "at": "q = (1/5, 0, 1/9)", "equivalent_wavevectors": 4, "frequency_cm-1": 43, "speed_km_per_s": 4.1, "lifetime_ps": 41, "percent_of_heat": 4.7}, {"branch": 3, "at": "q = (1/5, 0, 0)", "equivalent_wavevectors": 2, "frequency_cm-1": 53, "speed_km_per_s": 6.8, "lifetime_ps": 21, "percent_of_heat": 3.9}, {"branch": 2, "at": "q = (0, 1/3, 1/9)", "equivalent_wavevectors": 4, "frequency_cm-1": 49, "speed_km_per_s": 4.1, "lifetime_ps": 24, "percent_of_heat": 3.5}, {"branch": 2, "at": "q = (1/5, 1/3, 0)", "equivalent_wavevectors": 4, "frequency_cm-1": 49, "speed_km_per_s": 3.8, "lifetime_ps": 28, "percent_of_heat": 3.4}, {"branch": 3, "at": "q = (1/5, 0, 1/9)", "equivalent_wavevectors": 4, "frequency_cm-1": 68, "speed_km_per_s": 6.4, "lifetime_ps": 12, "percent_of_heat": 3.2}, {"branch": 2, "at": "q = (1/5, 1/3, 1/9)", "equivalent_wavevectors": 8, "frequency_cm-1": 54, "speed_km_per_s": 3.5, "lifetime_ps": 18, "percent_of_heat": 3.1}, {"branch": 3, "at": "q = (0, 1/3, 0)", "equivalent_wavevectors": 2, "frequency_cm-1": 68, "speed_km_per_s": 6.4, "lifetime_ps": 13, "percent_of_heat": 2.9}], "heat_capacity_weighted_anharmonic_linewidth_percent_of_frequency": 1.9, "cubic_forces_at_classical_thermal_displacements_percent_of_harmonic": 16, "four_phonon_percent_of_heat_carrying_phonons_scattering": 5, "tunnelling_percent_of_conductivity": 8}, "structure": {"cell": {"a": 8.841, "b": 11.089, "c": 5.436}, "sites": [["Y", "4a", 0, 0.1024, 0], ["Y", "8b", 0.1932, 0.3946, 0.0464], ["Fe", "4a", 0, 0.3077, 0.5762], ["O", "4a", 0, 0.2839, 0.233], ["O", "4a", 0, 0.4611, 0.733], ["O", "8b", 0.1582, 0.236, 0.758], ["O", "8b", 0.1607, 0.0166, 0.2734]], "relaxed_in": "r²SCAN+U (U = 2.5 eV on Fe)", "starting_structure": "a calculated one from the Alexandria database"}, "ground_state": {"method": "r²SCAN+U", "program": "dft", "energy_above_hull_meV_per_atom": 16, "magnetic_order": "ferromagnetic"}, "notes_on_the_results": {"notes": ["The conductivity would be 5% higher without four-phonon scattering, and unchanged in the relaxation-time approximation.", "Our own correction for the longest sound waves, which phono3py's mesh samples poorly, gives 16% of the conductivity.", "The grains' walls are taken to scatter every phonon. The conductivity in grains includes 0.46 W/(m K) of tunnelling, which was calculated again with the walls' scattering added to the modes' widths. The values by axis within one grain include tunnelling.", "Tunnelling isn't calculated again for the mean values without four-phonon scattering and with one isotope of each element, but is held at 0.45 W/(m K).", "By the fitted force constants, the lowest optical mode at Γ is 97 cm⁻¹, with 68% of its kinetic energy on Y (55% on Y2 and 13% on Y1) and 23% on Fe; and the lowest mode of the waves that double the cell, at the zone-boundary point q = (1, 0, 0) ≡ (0, 1, 0), is 71 cm⁻¹, with 64% of its kinetic energy on Y (62% on Y2), 18% on O and 17% on Fe. A mode can be low because its atoms are heavy, so these shares needn't show which atom is held most loosely.", "A separate calculation of its harmonic spectrum, by frozen waves, found no imaginary mode at its own wavevectors."]}, "run_times": {"this_property": ["Drawing of randomly displaced supercells: 2 s on 4 vCPUs (AMD EPYC).", "r²SCAN+U single point, 74 runs (spin-polarised): from 10 s (60 atoms, 4 k-points) to 89 s (100 atoms, 6 k-points) on 16 vCPUs, summing to 32 min.", "PBEsol+U single point (20 atoms, 48 k-points, spin-polarised): 24 s on 4 vCPUs (AMD EPYC).", "PBEsol+U single point (20 atoms, 180 k-points, spin-polarised): 16 s on 16 vCPUs (AMD EPYC).", "PBEsol+U relaxation (20 atoms, 48 k-points, spin-polarised, 6 steps): 17 s on 16 vCPUs (AMD EPYC).", "PBEsol+U single point with band energies, 3 runs (20 atoms, 180 k-points, spin-polarised): from 26 s (bands at 35 k-points) to 32 s (bands at 68 k-points) on 16 vCPUs (AMD EPYC), summing to 85 s.", "PBEsol+U DFPT permittivity and Born charges with their ground state (20 atoms, 54 k-points, further k-points of its own for the field's response, spin-polarised): 41 s on 16 vCPUs (AMD EPYC).", "phono3py and FourPhonon, phonon Boltzmann transport with three-phonon scattering and randomly sampled four-phonon processes, after a fit of force constants to given forces (20 atoms, 270 three-phonon q-points): 6.8 min on 16 vCPUs (AMD EPYC).", "Together these used 11 vCPU-hours."]}}